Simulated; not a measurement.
{"formula": "K3GeO3(NH2)", "space_group": "P-1", "property": "surface energy and band edges", "of": {"face": "(0 1 0)", "termination": "K, with H at 0.09 Å beneath it as cut"}, "method": {"name": "r²SCAN on a slab, with HSE06 for the band edges that are marked so", "program": "dft", "known_error": "In our tests on ten faces, ionisation energies were on average 0.4 eV off in HSE06 and 0.8 in r²SCAN, and up to 1.1 and 1.7 too low (MgO), and seven faces' affinities 0.3 and 0.4 eV off on average, and up to 0.9 and 1.2; the surface energy is untested."}, "notes": ["The band edges are the crystal's own, and leave out the face's states in the gap.", "The slab is bare and stoichiometric. A learned potential (PET-OMat) chose its cut and starting positions, from which r²SCAN relaxed it, with its middle held. A reconstruction may have been missed.", "The remaining notes are on the crystal's structure and ground state.", "The gap in r²SCAN is typically 20 to 30% too narrow, by our tests."], "structure": {"cell": {"a": 6.36, "b": 6.663, "c": 7.18, "alpha": 96.88, "beta": 102.04, "gamma": 91.74}, "sites": [["K", "2i", 0.1522, 0.1969, 0.4831], ["K", "2i", 0.2176, 0.5216, 0.8702], ["K", "2i", 0.2638, 0.0889, 0.0285], ["Ge", "2i", 0.2904, 0.7039, 0.3076], ["O", "2i", 0.0676, 0.8477, 0.2386], ["O", "2i", 0.2237, 0.4442, 0.2418], ["O", "2i", 0.4951, 0.2192, 0.7925], ["N", "2i", 0.356, 0.7486, 0.5821], ["H", "2i", 0.4019, 0.8976, 0.6318], ["H", "2i", 0.4866, 0.6686, 0.6344]], "relaxed_in": "r²SCAN", "starting_structure": "a calculated one from the Materials Project", "slab": {"atoms": 60, "thickness_A": 19.8, "surface_cell": {"a": 6.36, "b": 7.18, "gamma": 78.0}}}, "values": {"surface_energy_J_per_m2": 0.37, "ionisation_energy_eV": 3.93, "electron_affinity_eV": -0.05, "ionisation_energy_hse06_eV": 4.68, "electron_affinity_hse06_eV": -0.33, "filled_surface_states_above_valence_top_eV": 0.29, "tensile_surface_stress_averaged_over_directions_N_per_m": 0.0, "outer_atoms_move_out_from_slab_middle_A": {"K": -0.15}}, "ground_state": {"method": "r²SCAN", "program": "dft", "energy_above_hull_meV_per_atom": 0, "magnetic_order": "none"}, "notes_on_the_results": {"notes": ["The slab's lowest empty level lies 0.6 eV below the crystal's conduction band. It isn't counted as a state of the face, since it is bound by under 0.7 eV, if at all, and so probably spreads into the vacuum.", "The cut breaks 13.4 K–O (2.71 to 2.87 Å) bonds per nm², besides 4.5 K–N (3.39 Å) contacts and 4.5 H···O (2.31 Å) hydrogen bonds, for the two new faces together."]}, "run_times": {"this_property": ["The learned potential PET-OMat, first guess at the structure, which DFT may not use (20 atoms): 11 s on 4 vCPUs (AMD EPYC).", "The learned potential PET-OMat, screening and relaxations of candidate slabs, 3 runs (at most 128 atoms): from 2.2 min (1 face) to 14 min (18 faces) on 16 vCPUs, summing to 19 min.", "r²SCAN relaxation in a fixed cell, 6 runs (cell with vacuum): from 23 s (60 atoms, 9 k-points, 4 steps) to 43 s (60 atoms, 9 k-points, 6 steps) on 16 vCPUs, summing to 3.2 min.", "r²SCAN single point, 8 runs: from 8 s (20 atoms, 4×4×4 k-mesh) to 44 s (100 atoms, 8 k-points, cell with vacuum) on 16 vCPUs, summing to 2.6 min.", "r²SCAN single point, 4 runs: from 15 s (20 atoms, 48 k-points) to 23 s (40 atoms, 4 k-points, cell with vacuum) on 4 vCPUs (AMD EPYC), summing to 77 s.", "r²SCAN single point with band energies, 3 runs (cell with vacuum): from 26 s (60 atoms, 12 k-points, bands at 20 k-points) to 82 s (100 atoms, 8 k-points, bands at 17 k-points) on 16 vCPUs, summing to 2.6 min.", "r²SCAN single point with band energies, 2 runs (20 atoms, bands at 1 k-point): 8 s (18 k-points) and 10 s (24 k-points) on 4 vCPUs (AMD EPYC).", "HSE06 single point with band energies (20 atoms, 18 k-points, bands at 1 k-point): 11 s on 16 vCPUs (AMD EPYC).", "HSE06 single point, 3 runs (4 k-points, cell with vacuum): from 22 s to 86 s (both of those: 40 atoms) on 16 vCPUs (AMD EPYC), summing to 2.8 min.", "Together these used 8.2 vCPU-hours.", "These runs were for 3 cuts of its faces together."]}}